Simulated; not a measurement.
{"formula": "ZrNiAs", "space_group": "P-6m2", "property": "electric field gradients and quadrupole couplings", "method": {"name": "r²SCAN", "program": "our DFT code", "known_error": "In our tests on 74 crystals, 83 quadrupole couplings of various elements lay typically 10% from the measured ones, and within 25% four times in five, though small ones can be far off."}, "notes": ["The gradients are for atoms at rest. Vzz is the tensor's principal value of largest size. A coupling is the size of eQVzz/h, for the isotope's tabulated quadrupole moment Q (Stone, IAEA, INDC(NDS)-0833, 2021).", "The gradient at Ni is less sure than the known error says. In our repeats of gradients over 0.3 × 10²¹ V/m² that passed our other checks, our DFT code's and VASP's sizes differed by over a quarter at 17 of 48 sites of Ni and 12 of 44 of Ir, against 4% of all others."], "caution": "Some of these results are doubtful; see the notes after them.", "values": {"sites": {"Zr": {"Vzz_1e21_V_per_m2": 1.12, "asymmetry": 0.0, "isotope": "91Zr", "quadrupole_coupling_size_MHz": 4.75, "highest_NQR_line_MHz": 1.42}, "Ni": {"Vzz_1e21_V_per_m2": -1.96, "asymmetry": 0.0, "isotope": "61Ni", "quadrupole_coupling_size_MHz": 7.67, "highest_NQR_line_MHz": 3.83}, "As": {"Vzz_1e21_V_per_m2": 0.16, "asymmetry": 0.0, "Vzz_axis": "along c", "isotope": "75As", "quadrupole_coupling_size_MHz": 1.22, "highest_NQR_line_MHz": 0.611}}}, "structure": {"cell": {"a": 3.892, "c": 3.652}, "sites": [["Zr", "1a", 0, 0, 0], ["Ni", "1d", "1/3", "2/3", 0.5], ["As", "1f", "2/3", "1/3", 0.5]], "relaxed_in": "r²SCAN", "starting_structure": "a calculated one from the Alexandria database"}, "ground_state": {"method": "r²SCAN", "program": "our DFT code", "energy_above_hull_meV_per_atom": 0, "magnetic_order": "none"}, "notes_on_the_results": {"notes": ["By Löwdin's projections, As's p orbital along the axis of Vzz holds 1.35 electrons, and the two across it 1.30 each on average. These counts move charge from anions to cations, so they compare only between sites with like neighbours, and to about 0.03 electron. In our tests an imbalance of under 0.2 electron followed the gradient poorly.", "At Zr and Ni, a coarser mesh of k-points may change the gradient by up to a quarter, or by 0.04 × 10²¹ V/m² where it is small."]}, "run_times": {"this_property": ["Our DFT code, r²SCAN single point with electric field gradients (3 atoms, 26,071 k-points): 23 s on 16 vCPUs (Intel Xeon).", "Our DFT code, r²SCAN single point with electric field gradients (3 atoms, 9,702 k-points): 41 s on 4 vCPUs (Intel Xeon).", "Our DFT code, r²SCAN single point (3 atoms, 5,202 k-points): 32 s on 4 vCPUs (Intel Xeon).", "Together these used 11 vCPU-minutes."]}}